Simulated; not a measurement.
{"formula": "BiVO4", "space_group": "I4_1/a", "property": "core-level shift in X-ray photoemission", "of": {"line": "V 2p", "reference": "vanadium, in space group 229"}, "method": {"name": "r²SCAN without spin–orbit coupling, with a core electron taken out of one atom in a supercell of 72 atoms, and the valence electrons relaxed (ΔSCF). Our own script subtracts the reference crystal's result", "program": "VASP 6.6.1, with our DFT code and pydefect 0.10.1 for a charged supercell's images", "known_error": "In our tests on 16 lines of oxides with a gap, 11 shifts were 0.4 to 1.5 eV above the measured ones, by 1.1 on average, and the others, which were Ti's and those of the narrow-gap Bi₂O₂Se, were up to 0.8 below them."}, "notes": ["The hole leaves the supercell charged. The screening part includes a correction of +0.33 eV for its periodic images, with the electrons' permittivity of 5.8 to 6.8 that our DFT code gives in r²SCAN.", "Counted from the valence band's top, as the known error's measurements of such crystals are too, a shift tells as much of that top as of the atom's charge. Counted from the Fermi level, as most spectra are, the line would lie higher by up to that top's real distance from the conduction band. The top is r²SCAN's, whose error differs between kinds of state, so a small shift between two crystals with unlike tops may be the functional's.", "A positive shift is a higher binding energy than the reference's. The initial-state part is from the level's depth in the ground state, and the screening part is positive where the hole is screened less well than in the reference. Satellites, vibrations and surfaces are left out.", "The level's depth is from the crystal's own cell, and the screening part from two runs of the supercell with the same settings, with the hole and without. There the hole's atom is a species of its own, and the others may have softer PAW files.", "The reference was calculated at its measured structure.", "The remaining notes are on the crystal's structure and ground state.", "With spin–orbit coupling a gap in r²SCAN is usually too narrow, so it needn't be nearer the real one than the gap without."], "values": {"binding_energy_from_the_valence_band_top_eV": 514.5, "binding_energy_shift_eV": 2.4, "initial_state_part_eV": 0.92, "screening_part_eV": 1.47, "counted_from": "the valence band's top", "reference_counted_from": "the Fermi level"}, "structure": {"origin_choice": 2, "cell": {"a": 5.121, "c": 11.621}, "sites": [["Bi", "4a", 0, 0.25, 0.125], ["V", "4b", 0, 0.25, 0.625], ["O", "16f", 0.1391, 0.0011, 0.7037]], "relaxed_in": "r²SCAN", "starting_structure": "a calculated one from the Materials Project"}, "ground_state": {"method": "r²SCAN", "program": "our DFT code", "energy_above_hull_meV_per_atom": 0, "magnetic_order": "none"}, "notes_on_the_results": {"notes": ["The remaining notes are on the crystal's structure and ground state.", "The crystal's relaxation began in space group C2/c with 12 atoms in the primitive cell, and ended within 0.03 Å of the higher symmetry of space group I4_1/a.", "Without spin–orbit coupling, a wide gap in r²SCAN of an oxide of Bi is typically within about 10% of the measured edge of absorption."]}, "run_times": {"this_property": ["Our DFT code, r²SCAN DFPT permittivity and Born charges with their ground state (12 atoms, 128 k-points, 128-point k-mesh for the density and further k-points of its own for the field's response): 19 s on 16 vCPUs (AMD EPYC).", "pydefect, image-charge correction: 2 s on 4 vCPUs (AMD EPYC).", "Its runs, timed or not, include those on its reference."]}}